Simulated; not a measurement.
{"material": "amorphous SiO₂/largely crystalline HfO₂ with an oxide layer of 75% Mg and 25% La", "family": "dipole layers between amorphous silica and largely crystalline hafnia", "design": {"dopant": "La", "codopant": "Mg", "share": 75}, "added_cations_1e14_per_cm2": {"La": 1.81, "Mg": 5.44}, "method": "Learned potentials made this structure. NEP89 quenched the two films, and PET-MAD relaxed them, and then, with every mass set to 25 u, melted the middle of the stack at 5000 K, held it at 3200 K for 4.5 ps, cooled it to 1400 K in 9 ps and then to 100 K, and relaxed it. r²SCAN at 500 eV (PAW, Γ point, dipole correction) then relaxed it for up to 12 steps, towards 0.12 eV/Å. Atoms tagged 0 stayed where the potentials put them, and those tagged 2 moved as one body. The undoped stacks' and crystalline oxides' values were calculated beforehand in the DFT code, with the same PAW files. A threshold shift is the vacuum step of a blank, which is the same stack with a layer of HfO₂, less this stack's.", "check_against_measurements": "This method missed its check: for six elements, differences between mean shifts were 0.32 V off, where 0.25 was allowed and predicting no change gives 0.44. That supports a large change's direction, and not its size. The other quantities are unchecked.", "limits": "There is no silicon channel, gate metal or fixed charge, and the layer was put at the interface by hand. The potentials have no explicit long-range electrostatics. PET-MAD's energies favour large dipoles more than r²SCAN's do, so it probably exaggerates differences between layers. The slab's free faces can set its gap. The melt's height is fixed by an assumed volume for each oxide, which the added thickness mostly repeats.", "note": "This is one small glass. Its step scatters from glass to glass by 0.6 to 1.2 V, depending on the layer, so only the mean of many is a prediction. A state's shares are as the DFT code divides it among the atoms, and another division would give other shares.", "zero_of_the_shifts": "The blank only adds HfO₂ to HfO₂, which should shift nothing, yet its vacuum step lies 0.26 ± 0.05 V from that of the stack with no layer, for an unknown cause. So the zero of these shifts is unsure by about that much, and those from the blank were mostly more negative than the measured ones.", "threshold_shift_of_all_cells_V": {"mean": -0.414, "standard_error": 0.083, "cells": 127, "mean_from_the_stack_with_no_layer": -0.152}, "r2SCAN": {"vacuum_step_hafnia_less_silica_eV": 0.888, "slab_gap_eV": 3.154, "highest_filled_state_shares": {"Si": 0.0, "O": 0.95, "Hf": 0.05, "Mg": 0.0, "La": 0.0}, "lowest_empty_state_shares": {"Si": 0.32, "O": 0.65, "Hf": 0.0, "Mg": 0.02, "La": 0.0}, "threshold_shift_V": -2.91, "largest_force_left_eV_per_angstrom": 0.095, "dopants": {"La": {"effective_coordination_number": 6.31, "oxygen_bond_angstrom": 2.505, "share_of_its_oxygens_on_Si": 0.27, "share_of_its_oxygens_on_Hf": 0.73}, "Mg": {"effective_coordination_number": 3.96, "oxygen_bond_angstrom": 1.973, "share_of_its_oxygens_on_Si": 0.42, "share_of_its_oxygens_on_Hf": 0.63}}, "Si_O_Si_bridges": 43, "oxygens_on_one_Si": 9, "O_O_bonds": 0}, "structure_from_the_learned_potentials": {"cell_angstrom": [10.5, 10.5, 28.0], "elements": "Si O O Si O O Si O O O O O O O O O O O Si Si O Si O O O O Si Si O O Si O O Si Si O Si O Si Si O O O O Si Si O O O O O O O Si Si O O O Si Si Si O O Si O O O Si O O O Si O Hf Hf O Hf O O O Hf O O Hf O O O O O O Hf Hf Hf O O O O Hf O Hf Hf O O Hf Hf O O Hf O Hf Hf O Hf O Hf O Hf O O O O O Hf O O Hf O O O Hf O O O O O O O O O O O Hf O Hf O Mg Mg O Mg O O O O Mg O O La Mg Mg O La", "tags": "11011001011100100110111101100100010001010000011110010010001101101000101011122212211221222112121122221112122112222112111122112212112121122122111211111111111111111", "positions_angstrom": [[4.08, 10.488, 11.359], [3.604, 6.774, 9.665], [6.627, 9.704, 5.302], [9.473, 1.9, 11.832], [8.832, 6.01, 12.048], [6.718, 4.893, 7.496], [4.509, 2.993, 8.209], [5.878, 2.936, 9.065], [7.6, 8.615, 7.594], [0.017, 1.481, 12.899], [8.715, 3.359, 12.034], [7.293, 9.505, 10.07], [5.556, 5.339, 5.158], [1.045, 4.351, 5.819], [4.274, 9.57, 9.782], [8.348, 3.036, 8.159], [1.243, 9.675, 5.433], [7.578, 4.732, 10.049], [1.607, 8.438, 11.969], [0.204, 8.68, 6.209], [5.481, 10.331, 12.029], [8.403, 9.756, 11.23], [3.727, 1.506, 11.028], [0.764, 9.064, 13.188], [4.457, 6.346, 7.278], [9.787, 9.813, 10.36], [4.812, 7.807, 10.167], [7.862, 9.688, 6.378], [9.864, 2.401, 6.122], [10.199, 4.584, 10.167], [4.021, 10.445, 8.318], [7.293, 3.114, 5.711], [2.915, 6.08, 5.185], [0.523, 3.207, 9.78], [3.371, 5.82, 8.341], [4.822, 3.277, 6.629], [7.117, 3.914, 8.739], [1.1, 8.154, 10.389], [1.555, 5.878, 6.075], [8.846, 4.7, 11.094], [3.652, 4.265, 8.758], [3.831, 10.454, 5.198], [1.917, 5.953, 7.656], [3.85, 1.557, 8.408], [6.113, 4.17, 6.157], [3.05, 2.847, 11.779], [6.148, 7.401, 9.373], [9.236, 7.353, 14.416], [9.971, 2.239, 17.183], [1.891, 1.73, 6.051], [5.171, 9.845, 7.337], [1.824, 3.2, 10.738], [8.015, 0.734, 6.867], [0.844, 2.901, 6.555], [8.255, 7.09, 13.159], [9.223, 9.119, 5.701], [2.683, 10.059, 7.483], [0.941, 3.118, 8.169], [10.368, 8.603, 9.412], [7.541, 8.22, 9.116], [2.395, 0.167, 5.996], [2.134, 7.021, 12.523], [8.198, 0.747, 11.88], [8.362, 2.306, 6.688], [5.51, 1.992, 14.299], [4.749, 7.971, 5.279], [0.517, 7.113, 5.817], [4.431, 6.442, 5.664], [9.037, 7.589, 9.399], [0.293, 8.938, 7.816], [10.057, 1.995, 10.283], [5.069, 9.499, 5.738], [7.798, 8.788, 16.931], [6.061, 2.053, 18.66], [6.559, 0.444, 13.718], [3.676, 9.094, 21.022], [4.793, 7.346, 21.311], [6.158, 0.343, 22.783], [10.236, 3.871, 19.16], [3.674, 5.6, 21.023], [4.791, 0.345, 21.308], [8.174, 8.599, 12.358], [7.798, 3.155, 15.99], [7.457, 9.088, 22.412], [3.676, 2.097, 21.021], [10.216, 7.368, 19.139], [8.926, 5.592, 21.023], [6.202, 2.089, 20.825], [8.601, 0.339, 22.834], [2.271, 7.323, 19.019], [8.857, 7.234, 17.563], [2.208, 9.093, 22.416], [1.126, 5.603, 18.713], [3.352, 3.847, 22.835], [0.566, 0.298, 18.919], [2.359, 2.357, 16.896], [8.601, 3.837, 22.832], [4.791, 3.848, 21.309], [8.606, 7.341, 22.84], [7.453, 2.088, 22.409], [3.614, 2.074, 15.112], [7.468, 7.374, 19.012], [5.055, 8.882, 17.262], [2.205, 2.095, 22.411], [3.776, 7.291, 17.559], [0.909, 3.846, 22.785], [8.928, 9.088, 21.022], [1.045, 8.901, 18.45], [7.65, 5.663, 17.036], [10.045, 7.34, 21.314], [10.041, 3.84, 21.309], [0.956, 9.084, 20.832], [7.456, 5.59, 22.412], [6.791, 6.603, 13.683], [6.483, 9.281, 18.507], [3.357, 7.348, 22.842], [0.989, 2.228, 18.468], [10.224, 5.586, 17.17], [4.988, 2.412, 16.984], [2.428, 8.808, 16.986], [6.204, 9.087, 20.828], [6.164, 7.341, 22.785], [3.624, 3.987, 17.436], [3.734, 7.509, 15.111], [6.159, 3.844, 22.783], [2.205, 5.596, 22.415], [2.223, 3.902, 18.921], [0.952, 2.089, 20.827], [4.916, 3.91, 19.16], [8.913, 3.984, 17.455], [6.203, 5.591, 20.827], [8.225, 0.279, 14.796], [0.954, 5.589, 20.829], [7.435, 3.734, 18.785], [2.848, 0.243, 14.898], [3.352, 0.347, 22.833], [8.925, 2.088, 21.019], [5.63, 9.511, 14.552], [0.914, 7.34, 22.79], [0.91, 0.345, 22.784], [5.132, 0.342, 19.232], [6.343, 5.602, 18.74], [4.945, 7.154, 19.212], [10.042, 0.34, 21.31], [2.417, 5.728, 17.06], [8.402, 1.299, 16.415], [4.0, 9.438, 15.71], [4.778, 7.554, 11.725], [3.484, 5.936, 11.73], [2.657, 2.253, 13.243], [3.862, 4.076, 15.304], [5.05, 5.585, 17.143], [3.96, 4.144, 11.899], [1.527, 0.467, 13.446], [10.382, 8.495, 16.742], [2.757, 9.695, 11.866], [1.433, 7.353, 15.052], [5.21, 7.8, 13.747], [8.907, 9.074, 15.336], [7.376, 0.672, 18.014], [6.159, 4.469, 15.132]]}, "structure_after_r2SCAN": {"cell_angstrom": [10.5, 10.5, 28.0], "elements": "Si O O Si O O Si O O O O O O O O O O O Si Si O Si O O O O Si Si O O Si O O Si Si O Si O Si Si O O O O Si Si O O O O O O O Si Si O O O Si Si Si O O Si O O O Si O O O Si O Hf Hf O Hf O O O Hf O O Hf O O O O O O Hf Hf Hf O O O O Hf O Hf Hf O O Hf Hf O O Hf O Hf Hf O Hf O Hf O Hf O O O O O Hf O O Hf O O O Hf O O O O O O O O O O O Hf O Hf O Mg Mg O Mg O O O O Mg O O La Mg Mg O La", "tags": "11011001011100100110111101100100010001010000011110010010001101101000101011122212211221222112121122221112122112222112111122112212112121122122111211111111111111111", "positions_angstrom": [[4.047, 10.588, 11.322], [3.582, 6.813, 9.63], [6.627, 9.704, 5.302], [9.464, 2.048, 11.799], [8.89, 6.17, 11.899], [6.718, 4.893, 7.496], [4.509, 2.993, 8.209], [5.884, 2.931, 9.055], [7.6, 8.615, 7.594], [-0.021, 1.623, 12.88], [8.744, 3.52, 11.988], [7.291, 9.632, 9.969], [5.556, 5.339, 5.158], [1.045, 4.351, 5.819], [4.228, 9.582, 9.746], [8.348, 3.036, 8.159], [1.243, 9.675, 5.433], [7.562, 4.786, 10.012], [1.552, 8.571, 11.944], [0.204, 8.68, 6.209], [5.508, 10.446, 11.828], [8.415, 9.914, 11.103], [3.658, 1.593, 10.968], [0.676, 9.263, 13.098], [4.457, 6.346, 7.278], [9.785, 9.953, 10.223], [4.761, 7.859, 10.15], [7.862, 9.688, 6.378], [9.864, 2.401, 6.122], [10.18, 4.697, 10.046], [4.021, 10.445, 8.318], [7.293, 3.114, 5.711], [2.915, 6.08, 5.185], [0.522, 3.319, 9.746], [3.371, 5.82, 8.341], [4.822, 3.277, 6.629], [7.117, 3.914, 8.739], [1.075, 8.25, 10.368], [1.555, 5.878, 6.075], [8.862, 4.828, 11.011], [3.652, 4.265, 8.758], [3.831, 10.454, 5.198], [1.917, 5.953, 7.656], [3.85, 1.557, 8.408], [6.113, 4.17, 6.157], [3.063, 3.006, 11.664], [6.132, 7.468, 9.406], [9.273, 7.458, 14.271], [10.155, 2.471, 16.746], [1.891, 1.73, 6.051], [5.171, 9.845, 7.337], [1.835, 3.398, 10.652], [8.015, 0.734, 6.867], [0.844, 2.901, 6.555], [8.301, 7.234, 13.014], [9.223, 9.119, 5.701], [2.683, 10.059, 7.483], [0.941, 3.118, 8.169], [10.347, 8.661, 9.397], [7.519, 8.276, 9.127], [2.395, 0.167, 5.996], [2.033, 7.134, 12.487], [8.189, 0.913, 11.712], [8.362, 2.306, 6.688], [5.582, 2.203, 13.94], [4.749, 7.971, 5.279], [0.517, 7.113, 5.817], [4.431, 6.442, 5.664], [9.014, 7.656, 9.428], [0.293, 8.938, 7.816], [10.081, 2.112, 10.27], [5.069, 9.499, 5.738], [8.027, 9.113, 16.52], [6.205, 2.278, 18.263], [6.622, 0.626, 13.48], [3.798, 9.306, 20.591], [4.916, 7.557, 20.88], [6.281, 0.554, 22.352], [10.341, 4.112, 18.714], [3.797, 5.811, 20.592], [4.913, 0.556, 20.877], [8.226, 8.759, 12.241], [7.984, 3.338, 15.541], [7.579, 9.3, 21.981], [3.798, 2.308, 20.59], [10.319, 7.568, 18.69], [9.049, 5.803, 20.592], [6.325, 2.3, 20.394], [8.723, 0.55, 22.403], [2.385, 7.507, 18.658], [8.972, 7.475, 17.067], [2.33, 9.304, 21.985], [1.223, 5.823, 18.321], [3.474, 4.058, 22.404], [0.6, 0.516, 18.544], [2.539, 2.501, 16.62], [8.723, 4.049, 22.402], [4.913, 4.059, 20.878], [8.728, 7.552, 22.409], [7.576, 2.3, 21.978], [3.723, 2.273, 14.865], [7.6, 7.597, 18.533], [5.239, 9.059, 16.897], [2.328, 2.307, 21.98], [3.918, 7.513, 17.22], [1.032, 4.057, 22.354], [9.05, 9.3, 20.591], [1.171, 9.122, 18.125], [7.79, 5.866, 16.595], [10.167, 7.552, 20.883], [10.163, 4.052, 20.878], [1.079, 9.295, 20.4], [7.578, 5.801, 21.981], [6.832, 6.73, 13.456], [6.662, 9.529, 18.101], [3.48, 7.559, 22.411], [1.099, 2.436, 18.111], [10.403, 5.824, 16.667], [5.154, 2.681, 16.557], [2.601, 9.082, 16.73], [6.326, 9.298, 20.396], [6.286, 7.552, 22.354], [3.744, 4.214, 17.1], [3.812, 7.677, 14.884], [6.282, 4.055, 22.352], [2.328, 5.807, 21.984], [2.332, 4.128, 18.551], [1.075, 2.3, 20.396], [5.054, 4.114, 18.75], [9.07, 4.214, 16.994], [6.326, 5.802, 20.396], [8.328, 0.49, 14.452], [1.076, 5.801, 20.398], [7.575, 3.952, 18.314], [2.995, 0.445, 14.575], [3.474, 0.558, 22.402], [9.048, 2.299, 20.588], [5.714, 9.703, 14.325], [1.036, 7.551, 22.359], [1.032, 0.556, 22.353], [5.261, 0.566, 18.786], [6.498, 5.822, 18.321], [5.088, 7.33, 18.815], [10.164, 0.551, 20.878], [2.547, 5.937, 16.703], [8.573, 1.504, 16.056], [4.059, 9.638, 15.434], [4.708, 7.65, 11.705], [3.459, 6.044, 11.837], [2.58, 2.501, 13.106], [3.889, 4.286, 14.946], [5.177, 5.781, 16.752], [4.037, 4.263, 11.708], [1.526, 0.657, 13.343], [10.589, 8.709, 16.337], [2.737, 9.779, 11.809], [1.482, 7.308, 14.936], [5.313, 7.958, 13.639], [9.23, 9.358, 14.904], [7.542, 0.931, 17.646], [6.254, 4.592, 14.81]]}, "run_times": ["melt and quench of 2 cells with the learned potential PET-MAD, 64 runs (161 atoms): 1,964 to 5,217 s each on 4 vCPUs (AMD EPYC, Intel Xeon).", "r²SCAN relaxation, 127 runs (161 atoms): 102 to 968 s each on 16 vCPUs (AMD EPYC, Intel Xeon).", "HSE06 single point, 4 runs (161 atoms): 380 to 702 s each on 16 vCPUs (AMD EPYC, Intel Xeon)."]}